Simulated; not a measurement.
{"formula": "Cu2ZnSnS4", "space_group": "I-4", "property": "band gap under pressure", "method": {"name": "r²SCAN, from cells of slightly less and more volume with the shape and atoms relaxed, at 0 K", "program": "dft", "known_error": "In our tests of r²SCAN on nine mostly stiff crystals without moments, the gap's dE/d ln V was on average 1.0 eV from the measured one and its dE/dP 7 meV per GPa, though a soft crystal's error per GPa can be many times that."}, "notes": ["The slopes leave out spin–orbit coupling, which can change them.", "The remaining notes are on the crystal's structure and ground state.", "r²SCAN puts Cu's and Ag's filled d levels too high, so such a compound's gap is typically 0.6 to 1.1 eV too narrow, and can close."], "structure": {"cell": {"a": 5.414, "c": 10.821}, "sites": [["Cu", "2a", 0, 0, 0], ["Cu", "2c", 0, 0.5, 0.25], ["Zn", "2b", 0, 0, 0.5], ["Sn", "2d", 0, 0.5, 0.75], ["S", "8g", 0.2423, 0.2642, 0.3791]], "relaxed_in": "r²SCAN", "starting_structure": "a measured one from the Crystallography Open Database"}, "values": {"gap_slope_with_pressure_meV_per_GPa": 38.9, "gap_slope_with_log_volume_eV": -3.0, "least_direct_gap_slope_with_log_volume_eV": -3.0, "hydrostatic_bulk_modulus_GPa": 77.2}, "measured": ["Measured: bulk modulus 74 GPa (ordered kesterite, 300 K, high-pressure powder XRD)."], "ground_state": {"method": "r²SCAN", "program": "dft", "energy_above_hull_meV_per_atom": 2, "band_gap_eV": 0.48, "band_gap_with_spin_orbit_eV": 0.47, "magnetic_order": "none"}, "notes_on_the_results": {"notes": ["With 2% less and more volume (steps of 0.02 in ln V), and the shape and atoms relaxed, the pressure changes by +1.62 and −1.47 GPa, which is a bulk modulus of 77.2 GPa. Each 1% of volume changes a by 0.34% and c by 0.32%.", "The r²SCAN gap changes by +61 meV when squeezed and by −59 meV when stretched, so dE/d ln V is −3.00 eV and dE/dP is 38.9 meV per GPa.", "The gap stays direct, so the least direct gap has nearly the same slope."]}, "run_times": {"this_property": ["r²SCAN relaxation in a fixed cell, 5 runs (8 atoms, 245 k-points): from 6 s (1 step) to 17 s (2 steps) on 16 vCPUs (AMD EPYC), summing to 53 s.", "r²SCAN single point with band energies, 3 runs (8 atoms, 128 k-points, bands at 24 k-points): 11 to 20 s each on 4 vCPUs, summing to 51 s.", "Together these used 18 vCPU-minutes."]}}